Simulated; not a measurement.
{"formula": "InSbO4", "space_group": "P2_1/c", "property": "Bader charges", "method": {"name": "r²SCAN, with Bader's analysis of the density", "program": "our DFT code", "known_error": "In our tests on over 100 crystals, our DFT code's and VASP's mean charges of an element differed by 0.01 e in the median, and by about 0.3 e at most, in perchlorates, where our DFT code's match a calculation with all the electrons."}, "notes": ["A Bader charge is not an oxidation state: in a salt it's usually smaller, and in an alloy it also counts how the atoms share the space.", "Our own script averages the atoms' charges, and gives any maximum of the density on a bond between two like atoms of a non-metal or metalloid to those atoms.", "The values leave out spin–orbit coupling.", "The remaining notes are on the crystal's structure and ground state.", "The crystal lies 12 meV per atom above another structure of this formula, one from Alexandria in space group P2_1/c too but with its atoms arranged differently.", "The gap of an oxide of Zn, Cd, In or tetravalent Sn in r²SCAN is often half the real one."], "values": {"mean_charges_e": {"In": 2.04, "Sb": 3.11, "O": -1.29}, "mean_basin_volumes_Å3": {"In": 11.6, "Sb": 8.9, "O": 12.8}}, "structure": {"cell": {"a": 7.516, "b": 5.245, "c": 7.434, "beta": 100.9}, "sites": [["In", "4e", 0.1587, 0.2427, 0.3575], ["Sb", "4e", 0.3311, 0.7478, 0.1854], ["O", "4e", 0.1001, 0.5698, 0.1861], ["O", "4e", 0.193, 0.0547, 0.1032], ["O", "4e", 0.3221, 0.6039, 0.9364], ["O", "4e", 0.4335, 0.0776, 0.8061]], "relaxed_in": "r²SCAN", "starting_structure": "a calculated one from the Materials Project"}, "ground_state": {"method": "r²SCAN", "program": "our DFT code", "energy_above_hull_meV_per_atom": 12, "magnetic_order": "none"}, "run_times": {"this_property": ["Our DFT code, r²SCAN single point with Bader charges (24 atoms, 128 k-points): 16 s on 16 vCPUs (AMD EPYC)."]}}